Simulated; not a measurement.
{"formula": "Ni5Rh5Ir2", "space_group": "C2/m", "property": "relaxed structure and formation energy", "method": {"name": "r²SCAN", "program": "dft", "known_error": "On magnetic metals in our tests, it missed measured formation enthalpies by 0.08 eV per atom and volumes by 2% on average. Its competing phases and elements may have used any of our builds. Put on one zero, their energies agreed within 0.13 meV per atom in nine of ten, but about one magnetic run in fifty ended in another state."}, "notes": ["A learned potential took the relaxation's first steps, and DFT finished it. No distortion of lower symmetry was looked for, except any that an order of spins or orbitals brings, so the crystal may be unstable against one.", "The values with spin–orbit coupling rest on a further run, with no atom moved and the spins started along c. All the others leave it out.", "The hull is built from a list of measured and predicted phases of these elements, in the same method. Most of those were relaxed by a learned potential and then loosely by DFT, which in a few left the potential's cell as it was.", "In our tests the cohesive energies of 22 transition metals missed by 0.4 eV per atom on average, and a compound carries its elements' errors in proportion.", "The states at the Fermi level are averaged over about 0.1 eV.", "A label such as Ni1 counts that element's sites, in the structure's order.", "The formation energy is relative to ferromagnetic fcc Ni, fcc Rh and fcc Ir.", "Our list of phases has no other structure of this formula, so none was compared.", "r²SCAN can give a metal moments that are too large, or that the real one lacks, and can choose the wrong order."], "values": {"formation_energy_eV_per_atom": 0.034, "energy_above_hull_meV_per_atom": 47, "cohesive_energy_eV_per_atom": 5.36, "band_gap_eV": 0.0, "states_at_fermi_level_per_eV_per_atom": 1.31, "unenhanced_sommerfeld_coefficient_mJ_per_K2_per_mol_of_atoms": 3.08, "density_g_per_cm3": 13.07, "volume_Å3_per_atom": 12.62, "magnetic_order": "ferromagnetic", "kind_of_order_is_decided_in_this_method": true, "net_moment_μB_per_formula_unit": 5.78, "formation_energy_with_spin_orbit_eV_per_atom": 0.026, "band_gap_with_spin_orbit_eV": 0.0, "states_at_fermi_level_with_spin_orbit_per_eV_per_atom": 1.31, "dimensions_of_bonding": 3, "is_polar": false, "nearest_neighbours_Å": {"Ni–Ni": 2.57, "Ni–Ir": 2.58, "Ni–Rh": 2.58, "Rh–Ir": 2.59}, "neighbours": {"Ni1": "6 Rh (4 at 2.61 and 2 at 2.62 Å), 4 Ir at 2.61 Å and 2 Ni at 2.64 Å [cuboctahedron]", "Ni2": "3 Ni (1 at 2.57, 1 at 2.64 and 1 at 2.65 Å), 7 Rh at 2.58 to 2.68 Å and 2 Ir at 2.58 Å [cuboctahedron]", "Ni3": "4 Ni (1 at 2.57, 2 at 2.62 and 1 at 2.65 Å), 5 Rh (2 at 2.58, 1 at 2.60 and 2 at 2.61 Å) and 3 Ir (2 at 2.58 and 1 at 2.61 Å) [cuboctahedron]", "Rh1": "8 Ni (4 at 2.58 and 4 at 2.61 Å), 2 Rh at 2.61 Å and 2 Ir at 2.62 Å [cuboctahedron]", "Rh2": "6 Ni at 2.58 to 2.66 Å, 2 Ir at 2.60 Å and 4 Rh (1 at 2.61, 2 at 2.65 and 1 at 2.67 Å) [cuboctahedron]", "Rh3": "2 Ir at 2.59 and 2.69 Å, 5 Ni (2 at 2.59, 2 at 2.61 and 1 at 2.68 Å) and 5 Rh (2 at 2.63, 2 at 2.65 and 1 at 2.67 Å) [cuboctahedron]", "Ir": "7 Ni (4 at 2.58 and 3 at 2.61 Å) and 5 Rh at 2.59 to 2.69 Å [cuboctahedron]"}, "shortest_distances_of_other_pairs_Å": {"Ir–Ir": 3.65}, "lowest_mixture_of_other_formulas": [{"formula": "Rh2Ir", "space_group": "Immm", "share_of_atoms": 0.5, "formation_energy_eV_per_atom": -0.025, "structure_is_from": "Alexandria"}, {"formula": "Ni4Rh", "space_group": "I4/m", "share_of_atoms": 0.417, "formation_energy_eV_per_atom": -0.002, "structure_is_from": "Alexandria"}, {"formula": "Ni", "share_of_atoms": 0.083}], "energy_above_that_mixture_meV_per_atom": 47}, "structure": {"cell": {"a": 11.219, "b": 3.654, "c": 8.32, "beta": 117.37}, "sites": [["Ni", "2a", 0, 0, 0], ["Ni", "4i", 0.0793, 0, 0.7469], ["Ni", "4i", 0.1662, 0, 0.4996], ["Rh", "2d", 0, 0.5, 0.5], ["Rh", "4i", 0.2489, 0, 0.2542], ["Rh", "4i", 0.3358, 0, 0.0049], ["Ir", "4i", 0.4167, 0, 0.7471]], "relaxed_in": "r²SCAN", "before_relaxation": {"source": "a calculated one from the Alexandria database", "space_group": "C2/m", "cell": {"a": 11.37, "b": 3.675, "c": 8.409, "beta": 117.57}, "sites": [["Ni", "2a", 0, 0, 0], ["Ni", "4i", 0.0792, 0, 0.7477], ["Ni", "4i", 0.1661, 0, 0.4988], ["Rh", "2d", 0, 0.5, 0.5], ["Rh", "4i", 0.2504, 0, 0.2561], ["Rh", "4i", 0.3362, 0, 0.005], ["Ir", "4i", 0.4168, 0, 0.7484]]}}, "run_times": {"relaxation_and_ground_state": ["The learned potential PET-OMat, first guess at the structure, which DFT may not use (12 atoms): 9 s on 4 vCPUs (AMD EPYC).", "r²SCAN single point, 2 runs (12 atoms): 35 s (81 k-points, spin-polarised) and 37 s (240 k-points, light settings) on 4 vCPUs (Intel Xeon).", "r²SCAN single point, 14 runs (12 atoms): from 7 s to 44 s (both of those: 240 k-points, spin-polarised, light settings) on 16 vCPUs, summing to 4.3 min.", "r²SCAN relaxation, 3 runs (12 atoms, 5 steps): from 20 s (240 k-points) to 93 s (735 k-points, spin-polarised) on 16 vCPUs (Intel Xeon), summing to 2.4 min.", "r²SCAN single point with band energies, 2 runs (12 atoms, 735 k-points, bands at 212 k-points, spin-polarised): 60 s to 1.7 min each on 16 vCPUs (Intel Xeon).", "r²SCAN single point with density of states (12 atoms, 135 k-points, 1,080-point k-mesh for the density of states, spin-polarised): 19 s on 16 vCPUs (AMD EPYC).", "r²SCAN+SOC single point with density of states (12 atoms, 135 k-points, 1,080-point k-mesh for the density of states): 2.2 min on 16 vCPUs (Intel Xeon).", "Together these used 3.3 vCPU-hours."]}}